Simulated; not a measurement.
{"formula": "CoPdIn2", "space_group": "P4/mmm", "property": "optical response and colour of a metal", "method": {"name": "r²SCAN", "program": "dft", "known_error": "In our tests on 21 metals, its reflectance near 633 nm missed the measured one by 4 percentage points in the median, but by 19 to 28 in copper, TiN and AuAl₂, and in an earlier test by 38 in VN."}, "notes": ["The spectrum is that of independent particles, without local fields or spin–orbit coupling. The free electrons' damping isn't calculated, but taken as 0.1 eV. The transitions between bands are smeared by 0.1 eV, and their lifetimes, which would smooth peaks and dips, are left out.", "A reflectance is a flat surface's at normal incidence, and the colour is that of its mirror reflection in daylight. They and ε are means over polarisations. The film is free-standing and has that mean ε, and the sunlight is AM1.5G. The sphere is far smaller than the wavelength, and a value for a range is a mean over photon energy. The dip is the lowest clear local minimum from 390 to 750 nm, and its place is only rough.", "These are the figures of the magnetic order that is given, and can change much with that order. The plasma energy and colour can be far off if the moments are false.", "The lowest plasmon is taken as the first energy at which ε₁ rises through zero with an ε₂ under 2, or under 5 if that zero is sharp. The strongest peak of energy loss can lie far higher. Over 8 eV ε₁ often grazes zero, so the plasmon can be many eV wide, and another zero could have counted. Its energy hasn't been tested against measurement.", "The remaining notes are on the crystal's structure and ground state.", "r²SCAN puts the magnetic metals Cr, Fe and Co too low in energy beside many of their compounds, so one that has been made can seem unstable, most of all where that element is among its competing phases.", "r²SCAN can give a metal moments that are too large, or that the real one lacks, and can choose the wrong order."], "values": {"unscreened_plasma_energy_of_free_electrons_eV": 6.22, "least_unscreened_plasma_energy_over_polarisations_eV": 5.3, "polarisation_of_plasmon_and_onset": "across c", "lowest_plasmon_eV": 12.1, "interband_onset_eV": null, "reflectance_percent": {"450 nm": 46, "550 nm": 46, "633 nm": 44, "650 nm": 43}, "permittivity_at_633_nm": {"ε1": 3.2, "ε2": 14}, "dip_in_reflectance": {"wavelength_nm": 690, "reflectance_percent": 41}, "interband_ε2": {"0.5 eV": 20, "0.75 eV": 19, "1 eV": 10, "1.25 eV": 9.6, "1.5 eV": 9.4, "2 eV": 14, "3 eV": 14, "5 eV": 9.3}, "colour_CIELAB": {"L*": 73, "a*": -1, "b*": 0, "C*": 1}, "sunlight_absorbed_by_an_opaque_piece_percent": 42, "daylight_through_a_10_nm_film_percent": 31, "width_of_hyperbolic_range_eV": 0.0, "absorption_of_a_small_sphere_in_water_um2_per_um3": {"400 to 700 nm": 16, "700 to 1350 nm": 9.5}, "mean_interband_ε2_from_800_to_2500_nm": 14}, "structure": {"cell": {"a": 3.2, "c": 6.413}, "sites": [["Co", "1a", 0, 0, 0], ["Pd", "1b", 0, 0, 0.5], ["In", "2h", 0.5, 0.5, 0.2367]], "relaxed_in": "r²SCAN", "starting_structure": "a calculated one from the Alexandria database"}, "ground_state": {"method": "r²SCAN", "program": "dft", "energy_above_hull_meV_per_atom": 164, "magnetic_order": "ferromagnetic"}, "notes_on_the_results": {"notes": ["The free electrons' plasma energy is 6.22 eV (6.6 across c and 5.3 along c). The plasmon is given for light polarised across c, where the crystal conducts best. That polarisation's ε₁ first rises through zero at 1.71 eV, but with an ε₂ of 8.7 that is too damped to count as a plasmon. The lowest zero that is sharp, or has little loss, is the plasmon at 12.10 eV.", "Up to 8 eV, the mean ε₂ of the transitions between bands has a local peak of 15 at 2.9 eV. For light polarised across c, the ε₂ of the transitions between bands is already over 1 at 0.3 eV, the lowest energy that is looked at, so no onset is given. A clear window, in which it stays under 1 just above the plasmon, is looked for only where the plasmon lies under 5 eV.", "At 633 nm, depending on the polarisation, it reflects 41% across c and 49% along c, a contrast of 8 points.", "Between 0.5 and 5 eV, a small sphere of it in water absorbs with its most prominent peak at 1.58 eV, where its cross-section for each volume is 17 μm² per μm³ and ε is −3.3 + 8.0i for the polarisation that absorbs most. By 5 eV that cross-section has risen further, to 51. The sphere's plasmon needs ε₁ near −3.5 and a small ε₂.", "From 3.04 eV to 3.82 eV, ε₁ is negative for one polarisation and positive for another, and that is the widest of several such stretches. But to count as hyperbolic it has to be larger in size than ε₂ in both, and no such range is 0.05 eV wide. Within that stretch it comes nearest at 3.56 eV, where ε is 0.93 + 11i across c and −2.3 + 9.8i along c."]}, "run_times": {"this_property": ["r²SCAN single point with independent-particle optics (4 atoms, 3,456 k-points, 63 bands, k·p interpolation between the k-points, spin-polarised): 2.6 min on 4 vCPUs (Intel Xeon)."]}}